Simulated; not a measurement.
{"formula": "C10H18BF3NO3PS", "space_group": "P-1", "property": "band gap", "method": {"name": "HSE06, without phonons or spin–orbit coupling, but for the values that name the coupling", "program": "dft", "known_error": "In our tests on crystals of molecules or rare-gas atoms, HSE06's gap was 2 to 4.6 eV narrower than our G₀W₀'s and 3.8 narrower than one measured band gap, though 0.3 above one edge of absorption."}, "notes": ["Coordinates of k are in the reciprocal axes of the conventional cell."], "structure": {"cell": {"a": 8.01, "b": 8.661, "c": 11.388, "alpha": 107.71, "beta": 105.78, "gamma": 90.49}, "sites": [["C", "2i", 0.016, 0.3346, 0.1163], ["C", "2i", 0.1334, 0.8806, 0.3678], ["C", "2i", 0.1384, 0.047, 0.4152], ["C", "2i", 0.2217, 0.7917, 0.4463], ["C", "2i", 0.2155, 0.3096, 0.5756], ["C", "2i", 0.3186, 0.8697, 0.572], ["C", "2i", 0.3098, 0.2399, 0.9047], ["C", "2i", 0.3415, 0.3963, 0.5329], ["C", "2i", 0.4086, 0.6591, 0.1718], ["C", "2i", 0.4235, 0.9781, 0.1384], ["H", "2i", 0.0565, 0.8194, 0.2694], ["H", "2i", 0.0668, 0.1165, 0.3568], ["H", "2i", 0.0827, 0.3307, 0.5323], ["H", "2i", 0.2088, 0.6594, 0.4062], ["H", "2i", 0.2189, 0.141, 0.8971], ["H", "2i", 0.2396, 0.3566, 0.6796], ["H", "2i", 0.2403, 0.3378, 0.8783], ["H", "2i", 0.3113, 0.3542, 0.4281], ["H", "2i", 0.328, 0.5265, 0.5643], ["H", "2i", 0.3182, 0.6914, 0.2294], ["H", "2i", 0.3365, 0.6162, 0.0698], ["H", "2i", 0.3835, 0.7955, 0.6287], ["H", "2i", 0.332, 0.0189, 0.1944], ["H", "2i", 0.3511, 0.9211, 0.0375], ["H", "2i", 0.3954, 0.2886, 1.0031], ["H", "2i", 0.4762, 0.3764, 0.5735], ["H", "2i", 0.4844, 0.5634, 0.1962], ["H", "2i", 0.4903, 0.9177, 0.8519], ["B", "2i", 0.3224, 0.0507, 0.6234], ["P", "2i", 0.4469, 0.1653, 0.8019], ["O", "2i", 0.0445, 0.6132, 0.6641], ["O", "2i", 0.1548, 0.8772, 0.8297], ["O", "2i", 0.2925, 0.6331, 0.8526], ["N", "2i", 0.2273, 0.1324, 0.5383], ["S", "2i", 0.1363, 0.701, 0.7968], ["F", "2i", 0.0427, 0.7481, 0.0099], ["F", "2i", 0.037, 0.4937, 0.1293], ["F", "2i", 0.1735, 0.2888, 0.1622]], "relaxed_in": "r²SCAN+rVV10", "starting_structure": "a measured one from the Crystallography Open Database"}, "values": {"band_gap_eV": 4.4, "gap_type": "indirect", "valence_top_at": "zone-boundary point k = (0.5, 0, −0.5)", "conduction_bottom_at": "zone-boundary point k = (0, 0, 0.5)", "least_direct_gap_eV": 4.43, "least_direct_gap_at": "zone-boundary point k = (0, 0, 0.5)", "band_gap_with_spin_orbit_eV": 4.4}, "ground_state": {"method": "r²SCAN+rVV10", "program": "dft", "energy_above_hull_meV_per_atom": 293, "band_gap_eV": 3.69, "magnetic_order": "none"}, "notes_on_the_results": {"notes": ["Spin–orbit coupling doesn't change the gap in r²SCAN on this structure, and so is taken not to change HSE06's.", "The remaining notes are on the crystal's structure and ground state.", "Its volume ends 6% smaller than in the measured structure from which it began. The calculation leaves out thermal and zero-point expansion."]}, "run_times": {"this_property": ["HSE06 single point with band energies (76 atoms, 12 k-points, bands at 6 k-points): 49 s on 32 vCPUs (Intel Xeon).", "r²SCAN single point, 2 runs (76 atoms): 21 s (18 k-points) and 70 s (72 k-points) on 16 vCPUs (Intel Xeon).", "r²SCAN single point with band energies, 2 runs (76 atoms, 18 k-points): 32 s (bands at 45 k-points) and 48 s (bands at 93 k-points) on 16 vCPUs (Intel Xeon).", "r²SCAN+SOC single point with band energies (76 atoms, 18 k-points, with a search for the band edges over many further k-points): 26 s on 16 vCPUs (AMD EPYC).", "Together these used 79 vCPU-minutes.", "Of these, the runs added for a study of the band edges with spin–orbit coupling (methods run: r²SCAN, r²SCAN+SOC) used 53 vCPU-minutes.", "A calculation may also rest on runs that weren't added for it."]}}